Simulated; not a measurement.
{"formula": "Ba6PtIn2O", "space_group": "Fm-3m", "property": "Bader charges", "method": {"name": "r²SCAN, with Bader's analysis of the density", "program": "our DFT code", "known_error": "In our tests on over 100 crystals, our DFT code's and VASP's mean charges of an element differed by 0.01 e in the median, and by about 0.3 e at most, in perchlorates, where our DFT code's match a calculation with all the electrons."}, "notes": ["A Bader charge is not an oxidation state: in a salt it's usually smaller, and in an alloy it also counts how the atoms share the space.", "Our own script averages the atoms' charges, and gives any maximum of the density on a bond between two like atoms of a non-metal or metalloid to those atoms.", "Electrons between the atoms, as in an electride, count as an atom's unless the density has a maximum there.", "The values leave out spin–orbit coupling."], "caution": "The crystal's structure or ground state is in some doubt; see the notes after the results.", "values": {"mean_charges_e": {"Ba": 1.14, "Pt": -1.56, "In": -1.88, "O": -1.49}, "mean_basin_volumes_Å3": {"Ba": 32.6, "Pt": 36.4, "In": 68.4, "O": 16.5}}, "structure": {"cell": {"a": 11.55}, "sites": [["Ba", "24e", 0.263, 0, 0], ["Pt", "4a", 0, 0, 0], ["In", "8c", 0.25, 0.25, 0.25], ["O", "4b", 0.5, 0.5, 0.5]], "relaxed_in": "r²SCAN", "starting_structure": "a calculated one from the Alexandria database"}, "ground_state": {"method": "r²SCAN", "program": "our DFT code", "energy_above_hull_meV_per_atom": 86, "magnetic_order": "ferromagnetic"}, "notes_on_the_results": {"notes": ["The remaining notes are on the crystal's structure and ground state.", "DFT often gives a metal weak moments that the real one lacks, so this one's may not be real."]}, "run_times": {"this_property": ["Our DFT code, r²SCAN single point with Bader charges (10 atoms, 6×6×6 k-mesh, spin-polarised): 88 s on 4 vCPUs (Intel Xeon)."]}}